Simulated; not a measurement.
{"conductor": "NiAl (CsCl type)", "boundary": "Σ3 (112)[1-10] symmetric tilt boundary", "disorientation_deg": 60.0, "guest": "Ti in place of Al", "series": ["The resistance that guests add to the Σ3 (112)[1-10] symmetric tilt boundary of NiAl (CsCl type)", "The resistance that Ti adds to conductors' grain boundaries"], "method": "Landauer transmission at zero bias between two semi-infinite perfect crystals, from plane-wave PAW DFT in our DFT code, in r²SCAN, PBEsol and LAK (the meta-GGA of Lebeda, Aschebrock and Kümmel), all on one structure. The junction's potential comes from a slab of 86 atoms, with about 15 Å or more of each crystal, k-points that span 38 Å or more, a Gaussian smearing of 0.1 eV and no search for lower electronic states. Each crystal's potential comes from a bulk run of its own. The plane waves fade out smoothly around 480 eV in r²SCAN, 360 eV in PBEsol and 570 eV in LAK. The conductance per area, G, is averaged over the electrons' energies at 300 K, with the atoms at rest, and is summed over 1,125 inequivalent k-points in r²SCAN, which the program refined. With G₁ and G₂ the perfect crystals' ballistic conductances, the specific resistance is 1/G − (1/G₁ + 1/G₂)/2, a formula that takes the arriving electrons' directions to be randomised. 1 fΩ m² is 10⁻¹⁵ Ω m². Those sizes and methods are of the cell with 4.98 guests per nm². The clean boundary has the same cutoffs, in its own repeat.", "structure_found_by": "The clean boundary is flat, ordered and at 0 K. 1,011 trials on interatomic potentials, ranked by the learned potential PET-MAD, proposed its forms, at the crystal's own composition. r²SCAN relaxed the best in a periodic bicrystal, whose boundaries are about 13 Å apart, and this is the lowest that ended soundly, or the simplest that ties with it. It was then set between two perfect crystals at r²SCAN's lattice, which were held at the offset of that bicrystal's grains, and r²SCAN relaxed the 20 Å between them again, in a slab with about 7 Å or more of each. At 1.24 guests per nm², a learned potential proposed the guest's sites, r²SCAN relaxed 4 of them, and the lowest sound one was taken. Each denser cell starts from that site in a smaller repeat, with no new search, so it needn't be the lowest form at its coverage, and whether it would form wasn't calculated. Every cell was relaxed as a bicrystal with guests at one of its two boundaries, whose grains could part and slide, and then between perfect crystals as the clean one was. The guests are an ordered array, and not a random one. The dilute guest had no moment over 0.1 μB, so no cell has spin.", "tests": "On 15 ordered grain boundaries in 11 conductors, 25 Å of each crystal in the slab changed the resistance by at most 0.5%. Relaxing a region about 10 Å thicker around each of those boundaries changed its resistance by at most 2%. As a second code, SIESTA with TBtrans repeated 200 of our smaller ordered boundaries in PBEsol, on the same structures and by the same formula. Of those, 95 had a guest, and 183 were drawn at random. It gave no result on 2 more. Our DFT code's whole resistance differed from SIESTA's by a median 1.3%, and by at most 20%. In seven null tests, in which the guest was the host's own atom in a shaken supercell, the resistance came within 1.5% of the clean boundary's, and our margin for a real change is twice that. Without the refined run, what the guests add in the main method moved by a median 0.2% of the clean boundary's resistance, and by at most 3%, in 51 cells of 19 cases. A null test at copper's coherent twin was then 3.6% off, so without that run the margin is 7% at a boundary that reflects under a tenth.", "lab_check": "We found no usable measurement of what a known amount of an impurity adds to a boundary's resistance. On elemental metals' clean boundaries this method missed its lab check, as in earlier studies, since real polycrystals resisted up to several times as much.", "the_dilute_site": {"about": "In r²SCAN, PBEsol and RPBE, on r²SCAN's structures, scaled to each method's lattice, at a fixed length and at 0 K. A negative energy favours the boundary over the guest's lowest such site in the bulk. In 20 tests, twice the area moved such an energy by about 0.04 eV on average (3 to 6% of the mean size), and by 0.2 eV at most. The lab check above isn't of these energies.", "sort": "in place of Al", "distance_from_the_boundary's_plane_A": 2.36, "segregation_energy_eV": {"r²SCAN": -0.06, "PBEsol": -0.05, "RPBE": -0.05}}, "by_coverage": [{"guests_per_nm2": 1.24, "guests'_spacing_along_their_rows_and_between_those_A": [9.5, 8.5], "doubts": ["Some of these results are doubtful; see the notes after them."], "results": {"r²SCAN": {"specific_resistance_fOhm_m2": 0.42, "conductance_per_fOhm_m2": 0.7268, "perfect_crystal's_ballistic_conductance_per_fOhm_m2": 1.05, "percent_of_channels_reflected": 30.5, "program's_estimate_of_the_k_sum's_error_in_the_conductance_percent": 0.7}, "PBEsol": {"specific_resistance_fOhm_m2": 0.416, "conductance_per_fOhm_m2": 0.7315, "perfect_crystal's_ballistic_conductance_per_fOhm_m2": 1.05, "percent_of_channels_reflected": 30.5, "program's_estimate_of_the_k_sum's_error_in_the_conductance_percent": 0.7}, "LAK": {"specific_resistance_fOhm_m2": 0.429, "conductance_per_fOhm_m2": 0.7215, "perfect_crystal's_ballistic_conductance_per_fOhm_m2": 1.04, "percent_of_channels_reflected": 31.0, "program's_estimate_of_the_k_sum's_error_in_the_conductance_percent": 0.7}}, "clean_boundary's_specific_resistance_fOhm_m2": {"r²SCAN": 0.291, "PBEsol": 0.281, "LAK": 0.306}, "added_resistance_fOhm_m2": {"r²SCAN": 0.13, "PBEsol": 0.136, "LAK": 0.123}, "added_as_percent_of_the_clean": {"r²SCAN": 45, "PBEsol": 48, "LAK": 40}, "agreement": "All 3 methods with a value have it raise the resistance, by 40% to 48%.", "in_r²SCAN": {"guest's_neighbours_within_1.25_times_its_shortest_bonds_A": {"Ni": [2.44, 2.44, 2.47, 2.5, 2.51, 2.51, 2.51, 2.51], "Al": [2.85, 2.85, 2.89, 2.89, 2.91, 2.91]}, "widening_over_the_clean_boundary_A": 0.01, "grains'_slide_from_the_start_A": 0.03, "largest_change_in_a_distance_under_3.5_A_from_the_start_A": 0.01, "guest's_Bader_charge_e": "left out, as the program doubted its basins"}, "notes_on_the_results": {"doubts": ["In r²SCAN and PBEsol and LAK this cell or the clean one lacks the second, refined self-consistent run, so their difference is less sure."]}}, {"guests_per_nm2": 2.49, "guests'_spacing_along_their_rows_and_between_those_A": [6.4, 6.3], "doubts": ["Some of these results are doubtful; see the notes after them."], "results": {"r²SCAN": {"specific_resistance_fOhm_m2": 0.558, "conductance_per_fOhm_m2": 0.661, "perfect_crystal's_ballistic_conductance_per_fOhm_m2": 1.05, "percent_of_channels_reflected": 36.9, "program's_estimate_of_the_k_sum's_error_in_the_conductance_percent": 0.6}, "PBEsol": {"specific_resistance_fOhm_m2": 0.556, "conductance_per_fOhm_m2": 0.6632, "perfect_crystal's_ballistic_conductance_per_fOhm_m2": 1.05, "percent_of_channels_reflected": 36.9, "program's_estimate_of_the_k_sum's_error_in_the_conductance_percent": 0.6}, "LAK": {"specific_resistance_fOhm_m2": 0.559, "conductance_per_fOhm_m2": 0.6598, "perfect_crystal's_ballistic_conductance_per_fOhm_m2": 1.05, "percent_of_channels_reflected": 36.9, "program's_estimate_of_the_k_sum's_error_in_the_conductance_percent": 0.6}}, "clean_boundary's_specific_resistance_fOhm_m2": {"r²SCAN": 0.291, "PBEsol": 0.281, "LAK": 0.306}, "added_resistance_fOhm_m2": {"r²SCAN": 0.267, "PBEsol": 0.275, "LAK": 0.253}, "added_as_percent_of_the_clean": {"r²SCAN": 92, "PBEsol": 98, "LAK": 83}, "agreement": "All 3 methods with a value have it raise the resistance, by 83% to 98%.", "in_r²SCAN": {"guest's_neighbours_within_1.25_times_its_shortest_bonds_A": {"Ni": [2.44, 2.45, 2.46, 2.49, 2.51, 2.51, 2.51, 2.52], "Al": [2.85, 2.85, 2.9, 2.9, 2.91, 2.92]}, "widening_over_the_clean_boundary_A": 0.03, "grains'_slide_from_the_start_A": 0.08, "largest_change_in_a_distance_under_3.5_A_from_the_start_A": 0.07, "guest's_Bader_charge_e": "left out, as the program doubted its basins"}, "notes_on_the_results": {"doubts": ["In r²SCAN and PBEsol and LAK this cell or the clean one lacks the second, refined self-consistent run, so their difference is less sure."]}}, {"guests_per_nm2": 4.98, "guests'_spacing_along_their_rows_and_between_those_A": [4.0, 5.0], "doubts": ["Some of these results are doubtful; see the notes after them."], "results": {"r²SCAN": {"specific_resistance_fOhm_m2": 0.778, "conductance_per_fOhm_m2": 0.5775, "perfect_crystal's_ballistic_conductance_per_fOhm_m2": 1.05, "percent_of_channels_reflected": 44.9, "program's_estimate_of_the_k_sum's_error_in_the_conductance_percent": 0.6}, "PBEsol": {"specific_resistance_fOhm_m2": 0.786, "conductance_per_fOhm_m2": 0.5756, "perfect_crystal's_ballistic_conductance_per_fOhm_m2": 1.05, "percent_of_channels_reflected": 45.2, "program's_estimate_of_the_k_sum's_error_in_the_conductance_percent": 0.6}, "LAK": {"specific_resistance_fOhm_m2": 0.773, "conductance_per_fOhm_m2": 0.5783, "perfect_crystal's_ballistic_conductance_per_fOhm_m2": 1.05, "percent_of_channels_reflected": 44.7, "program's_estimate_of_the_k_sum's_error_in_the_conductance_percent": 0.6}}, "clean_boundary's_specific_resistance_fOhm_m2": {"r²SCAN": 0.291, "PBEsol": 0.281, "LAK": 0.306}, "added_resistance_fOhm_m2": {"r²SCAN": 0.487, "PBEsol": 0.505, "LAK": 0.467}, "added_as_percent_of_the_clean": {"r²SCAN": 167, "PBEsol": 180, "LAK": 153}, "agreement": "All 3 methods with a value have it raise the resistance, by 153% to 180%.", "in_r²SCAN": {"guest's_neighbours_within_1.25_times_its_shortest_bonds_A": {"Ni": [2.44, 2.44, 2.47, 2.49, 2.5, 2.5, 2.52, 2.53], "Al": [2.85, 2.85, 2.9, 2.9, 2.92, 2.94]}, "widening_over_the_clean_boundary_A": 0.04, "grains'_slide_from_the_start_A": 0.09, "largest_change_in_a_distance_under_3.5_A_from_the_start_A": 0.07, "guest's_Bader_charge_e": "left out, as the program doubted its basins"}, "notes_on_the_results": {"doubts": ["In r²SCAN and PBEsol and LAK this cell or the clean one lacks the second, refined self-consistent run, so their difference is less sure."]}}], "the_boundary": {"about": "In r²SCAN, for the clean boundary in the periodic bicrystal. A bond joins unlike atoms within 3.1 Å. An atom is disturbed if its neighbours lie, as a root mean square, over a tenth of the shortest bond from their places in either grain.", "lattice_constants_A": [2.864, 2.864, 2.864], "energy_J_m2": 0.427, "excess_volume_A3_per_A2": 0.12, "repeat's_area_A2": 20.1, "the_boundary's_plane_is": "a mirror", "disturbed_atoms_per_nm2": 29.9, "net_bonds_missing_per_nm2": 10.0, "shortest_distances_A": {"bicrystal": {"Al–Al": 2.61, "Al–Ni": 2.43, "Ni–Ni": 2.52}, "bulk": {"Al–Al": 2.86, "Al–Ni": 2.48, "Ni–Ni": 2.86}}}, "structure_at_4.98_guests_per_nm2": {"guest's_place_among_the_atoms_between_counted_from_0": 13, "repeat_in_the_plane_A": [[4.05, 0.0, 0.0], [0.0, 4.9602, 0.0]], "lower_crystal": {"fills_the_heights_below_A": 2.969, "vectors_A": [[4.05, 0.0, 0.0], [0.0, 4.9602, 0.0], [-2.025, 1.6534, 1.1691]], "atoms_A": [["Ni", 1.013, 3.335, 3.554], ["Al", 1.013, 4.162, 5.892]]}, "atoms_between_A": [["Al", 1.013, 0.856, 3.552], ["Ni", 1.013, 3.335, 3.556], ["Al", 3.038, 2.518, 4.723], ["Ni", 3.038, 0.041, 4.715], ["Al", 1.013, 4.16, 5.893], ["Ni", 1.013, 1.684, 5.881], ["Al", 3.038, 0.856, 7.064], ["Ni", 3.038, 3.333, 7.058], ["Ni", 1.013, 0.037, 8.234], ["Al", 1.013, 2.516, 8.241], ["Al", 3.038, 4.132, 9.404], ["Ni", 3.038, 1.636, 9.415], ["Ni", 1.013, 3.33, 10.625], ["Ti", 1.013, 0.837, 10.636], ["Al", 3.038, 2.534, 11.705], ["Ni", 3.038, 0.068, 11.754], ["Al", 1.013, 4.083, 13.019], ["Ni", 1.013, 1.612, 13.037], ["Ni", 3.038, 4.929, 14.26], ["Al", 3.038, 2.415, 14.323], ["Ni", 1.013, 3.235, 15.377], ["Al", 1.013, 0.747, 15.402], ["Al", 3.038, 4.059, 16.577], ["Ni", 3.038, 1.56, 16.591], ["Ni", 1.013, 4.881, 17.746], ["Al", 1.013, 2.406, 17.743], ["Ni", 3.038, 3.229, 18.909], ["Al", 3.038, 0.751, 18.923], ["Al", 1.013, 4.067, 20.085], ["Ni", 1.013, 1.59, 20.096], ["Al", 3.038, 2.418, 21.254], ["Ni", 3.038, 4.9, 21.265], ["Al", 1.013, 0.762, 22.428], ["Ni", 1.013, 3.241, 22.422]], "upper_crystal": {"fills_the_heights_above_A": 23.011, "vectors_A": [[-4.05, 0.0, 0.0], [0.0, -4.9602, 0.0], [2.025, -1.6534, 1.1691]], "atoms_A": [["Ni", 1.013, 4.896, 17.75], ["Al", 1.013, 4.069, 20.088]]}}, "run_times": ["r²SCAN relaxation between two leads, in our DFT code (58 atoms): 12 s on one H200.", "r²SCAN relaxation of a bicrystal and its third vector, in our DFT code, 2 runs (88 to 176 atoms): 86 to 111 s each on 32 vCPUs (AMD EPYC, Intel Xeon).", "r²SCAN relaxation of a bicrystal and its third vector, in our DFT code, 2 runs (88 to 176 atoms): 11 s each on one H200.", "r²SCAN relaxation between two leads, in our DFT code, 3 runs (58 to 232 atoms): 45 to 364 s each on 32 vCPUs (AMD EPYC, Intel Xeon).", "r²SCAN transmission in our DFT code, 2 runs (86 to 344 atoms): 40 to 387 s each on one H100.", "PBEsol transmission in our DFT code (344 atoms): 307 s on one H100.", "LAK transmission in our DFT code (344 atoms): 469 s on one H100.", "PBEsol transmission in our DFT code, 3 runs (86 to 172 atoms): 558 to 1,097 s each on 32 vCPUs (AMD EPYC, Intel Xeon).", "LAK transmission in our DFT code, 3 runs (86 to 172 atoms): 248 to 2,427 s each on 32 vCPUs (AMD EPYC, Intel Xeon).", "r²SCAN transmission in our DFT code, 2 runs (86 to 172 atoms): 454 to 3,996 s each on 32 vCPUs (AMD EPYC, Intel Xeon).", "r²SCAN relaxation of a bicrystal and its third vector, in our DFT code, 2 runs (44 atoms): 21 to 113 s each on 16 vCPUs (AMD EPYC, Intel Xeon)."]}